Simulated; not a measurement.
{"formula": "EuPdGa3", "space_group": "Cmcm", "property": "Bader charges", "method": {"name": "r²SCAN, with Bader's analysis of the density", "program": "our DFT code", "known_error": "In our tests on over 100 crystals, our DFT code's and VASP's mean charges of an element differed by 0.01 e in the median, and by about 0.3 e at most, in perchlorates, where our DFT code's match a calculation with all the electrons."}, "notes": ["Sites are numbered by element in the order of the structure's list, and are given only where an element's atoms differ by 0.05 e or more.", "A Bader charge is not an oxidation state: in a salt it's usually smaller, and in an alloy it also counts how the atoms share the space.", "Our own script averages the atoms' charges, and gives any maximum of the density on a bond between two like atoms of a non-metal or metalloid to those atoms.", "Electrons between the atoms, as in an electride, count as an atom's unless the density has a maximum there.", "The remaining notes are on the crystal's structure and ground state.", "r²SCAN puts Eu's filled 4f levels too high, which narrows the gap of a compound of divalent Eu or closes it, and its volume can be 5% too small.", "r²SCAN can choose the wrong magnetic order in a metal."], "caution": "The crystal's structure or ground state is in some doubt; see the notes after the results.", "structure": {"cell": {"a": 6.381, "b": 10.347, "c": 5.882}, "sites": [["Eu", "4c", 0, 0.2331, 0.25], ["Pd", "4c", 0, 0.9026, 0.25], ["Ga", "4c", 0, 0.663, 0.25], ["Ga", "8e", 0.2833, 0, 0]], "relaxed_in": "r²SCAN", "starting_structure": "a calculated one from the Materials Project"}, "values": {"mean_charges_e": {"Eu": 1.36, "Pd": -0.92, "Ga": -0.15}, "charges_of_unlike_sites_e": {"Ga1": -0.36, "Ga2": -0.04}, "mean_basin_volumes_Å3": {"Eu": 19.8, "Pd": 22.1, "Ga": 18.4}}, "ground_state": {"method": "r²SCAN", "program": "our DFT code", "energy_above_hull_meV_per_atom": 0, "magnetic_order": "antiferromagnetic"}, "notes_on_the_results": {"notes": ["The remaining notes are on the crystal's structure and ground state.", "Learned potentials relaxed some other structures of this formula and put them higher, and DFT didn't calculate them, so one may still be lower."]}, "run_times": {"this_property": ["Our DFT code, r²SCAN single point with Bader charges (10 atoms, 448 k-points, spin-polarised): 80 s on 16 vCPUs (AMD EPYC)."]}}